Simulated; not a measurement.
{"material": "Pnma MoGe₂(100) on P6₃/mmc Ti₂AlN(0001)", "family": "joints between two conductors", "design": {"substrate": "Ti2AlN", "film": "MoGe2", "fit": 1}, "method": "One abrupt interface between two stoichiometric slabs in vacuum, at 0 K, with the film strained to the substrate. Indices are on the axes of each space group's standard setting. Each crystal was relaxed beforehand in r²SCAN+rVV10 in VASP. The learned potential PET-MAD ranked its faces and endings, and with D3 chose the arrangement, and but for magnetic metals and some other magnets set the film's thinning and inner displacements and each slab's far face, which DFT holds as they are. r²SCAN+rVV10 in our DFT code (PAW, 480 eV, dipole correction) relaxed up to 6 Å on each side of the interface, and the same atoms of each slab alone, for up to three pairs of endings. The values are those of the pair with the highest work of separation less the cost of its two cuts, which is the potential's less what the bare slabs gain in DFT.", "check_against_measurements": {"summary": "The works were compared with published values for 30 pairs. The 6 pairs of solid elements, whose values rest on estimated surface energies, were 0.27 J/m² off (root mean square), but the 24 of a metal on a carbide, nitride or boride, mostly measured as liquid drops and then raised by 28% (the median by which the solid metals' calculated surface energies exceed their liquids' measured surface tensions), were 1.3 J/m² too high on average, and their differences hardly beat predicting none (1.15 against 1.26 J/m²). The work functions of 41 faces, nearly all of elements, were 0.31 eV off, and 0.11 eV too low on average. Works between other compounds, and the distance, are unchecked. About a fifth of the library was added after this comparison: most of its magnets, ordered alloys and semimetals, every crystal of over 24 atoms, and those with Pr, Nd or a noble gas.", "properties": {"work of separation": {"bar": "missed, with an error in a change of 1.18 J/m², against a bar of 0.45 and 1.44 for predicting no change", "least_change_taken_as_resolved": "1.45 J/m²"}, "contact potential": {"bar": "missed, with an error in a change of 0.41 eV, against a bar of 0.30 and 0.82 for predicting no change", "least_change_taken_as_resolved": "0.45 eV"}}}, "warnings": ["Nothing tests how far the two crystals would react in time, or whether this interface could be grown. Other faces, endings or oxygen contents can give very different values."], "substrate": {"formula": "Ti2AlN", "space_group": "P6_3/mmc", "lattice_lengths_A": [2.975, 2.975, 13.605], "face": "(0001)", "cells_in_the_ending": 1, "outer_planes_before_relaxing": "Ti, N at 1.2 Å, Ti at 2.3 Å", "on_the_relaxed_bare_face": "each element's outermost atom lies at a depth of 0.0 Å for Ti, 1.1 Å for N and 4.5 Å for Al", "bare_work_function_eV": 4.88}, "film": {"formula": "MoGe2", "space_group": "Pnma", "lattice_lengths_A": [6.334, 3.451, 8.56], "face": "(100)", "cells_in_the_ending": 1, "outer_planes_before_relaxing": "Ge, Ge at 0.5 Å, Mo₂ at 1.2 Å, Ge at 1.9 Å", "on_the_relaxed_bare_face": "each element's outermost atom lies at a depth of 0.0 Å for Ge and 1.1 Å for Mo", "note": "The lattice lengths are the unstrained crystal's, and the bare levels the strained film's.", "bare_work_function_eV": 4.87}, "fit": "3 cells of MoGe₂(100) on 12 of Ti₂AlN(0001), with [001] along [1-210], in 92.0 Å² and 168 atoms; the film is strained by +4.3% and −0.5% in the plane and −0.6% along its normal", "values": {"work_of_separation_J_per_m2": 4.21, "shortest_distance_across_A": 2.37, "contact_potential_eV": -0.01}, "standard_errors": {}, "definitions": {"work_of_separation_J_per_m2": "The energy to part the interface into two relaxed slabs, with the film still strained.", "shortest_distance_across_A": "The shortest distance between an atom of the substrate and one of the film.", "contact_potential_eV": "The film's work function less the substrate's, on the bare faces that join."}, "search": ["the learned potential PET-MAD, with D3's dispersion, relaxed 32 placings of 2 pairs of endings, and has a work of separation of 4.55 J/m² for this one", "Ti₂AlN ends, before relaxing and in one cell of its face, in Ti, N at 1.2 Å, Ti at 2.3 Å", "MoGe₂ ends, before relaxing and in one cell of its face, in Ge, Ge at 0.5 Å, Mo₂ at 1.2 Å, Ge at 1.9 Å"], "other_endings": [], "bonding": "shortest distance across 2.37 Å (Ge–Ti, the film's atom first); contacts within 1.17 times their covalent radii and 0.7 Å of both atoms' shortest: Ge–Ti 17.4 per nm² at 2.37–3.04 Å, Mo–Ti 8.7 per nm² at 2.82–3.17 Å", "structure": {"cell_A": [[-4.463, -7.73, 0.0], [8.925, -5.153, 0.0], [0.0, 0.0, 38.4]], "symbols": "Al Ti N Ti Al Ti N Ti Al Ti N Ti Al Ti N Ti Al Ti N Ti Al Ti N Ti Al Ti N Ti Al Ti N Ti Al Ti N Ti Al Ti N Ti Al Ti N Ti Al Ti N Ti Al Ti N Ti Al Ti N Ti Al Ti N Ti Al Ti N Ti Al Ti N Ti Al Ti N Ti Al Ti N Ti Al Ti N Ti Al Ti N Ti Al Ti N Ti Al Ti N Ti Al Ti N Ti Ge Ge Mo Mo Ge Ge Ge Ge Mo Mo Ge Ge Ge Ge Mo Mo Ge Ge Ge Ge Mo Mo Ge Ge Ge Ge Mo Mo Ge Ge Ge Ge Mo Mo Ge Ge Ge Ge Mo Mo Ge Ge Ge Ge Mo Mo Ge Ge Ge Ge Mo Mo Ge Ge Ge Ge Mo Mo Ge Ge Ge Ge Mo Mo Ge Ge Ge Ge Mo Mo Ge Ge", "substrate_atoms": 96, "positions_from_the_learned_potential_A": [[-1.49, -6.01, 6.93], [-0.0, -6.87, 9.16], [-1.49, -7.73, 10.33], [-1.49, -6.01, 11.49], [0.0, -6.87, 13.7], [-1.46, -6.03, 15.94], [-1.49, -7.75, 17.11], [0.01, -6.9, 18.28], [5.95, -8.59, 6.93], [-1.49, -4.3, 9.16], [5.95, -10.31, 10.33], [5.95, -8.59, 11.49], [-1.49, -4.29, 13.7], [5.99, -8.59, 15.87], [-2.95, -5.17, 17.03], [-1.5, -4.31, 18.37], [2.98, -8.59, 6.93], [4.46, -9.45, 9.16], [2.97, -10.31, 10.33], [2.97, -8.59, 11.49], [4.46, -9.45, 13.7], [2.96, -8.54, 15.87], [3.0, -10.28, 16.95], [4.51, -9.36, 17.97], [1.49, -6.01, 6.93], [2.97, -6.87, 9.16], [1.49, -7.73, 10.33], [1.49, -6.01, 11.49], [2.98, -6.87, 13.7], [1.48, -6.0, 15.97], [1.48, -7.74, 17.06], [2.96, -6.89, 18.34], [0.0, -3.44, 6.93], [1.49, -4.3, 9.16], [-0.0, -5.15, 10.33], [-0.0, -3.44, 11.49], [1.49, -4.29, 13.7], [0.01, -3.47, 15.97], [-0.0, -5.16, 17.18], [1.5, -4.28, 18.41], [7.44, -6.01, 6.93], [-0.0, -1.72, 9.16], [7.44, -7.73, 10.33], [7.44, -6.01, 11.49], [0.0, -1.72, 13.7], [7.44, -6.03, 15.89], [7.43, -7.75, 17.09], [-0.07, -1.69, 18.21], [4.46, -6.01, 6.93], [5.95, -6.87, 9.16], [4.46, -7.73, 10.33], [4.46, -6.01, 11.49], [5.95, -6.87, 13.7], [4.44, -5.99, 15.9], [4.46, -7.67, 16.98], [5.93, -6.88, 18.19], [2.98, -3.44, 6.93], [4.46, -4.3, 9.16], [2.97, -5.15, 10.33], [2.97, -3.44, 11.49], [4.46, -4.29, 13.7], [2.96, -3.45, 15.95], [2.97, -5.16, 17.15], [4.53, -4.35, 18.21], [1.49, -0.86, 6.93], [2.97, -1.72, 9.16], [1.49, -2.58, 10.33], [1.49, -0.86, 11.49], [-1.49, -9.45, 13.7], [1.5, -0.88, 15.92], [1.47, -2.59, 17.11], [2.94, -1.77, 18.27], [4.46, -11.17, 6.93], [-2.98, -6.87, 9.16], [4.46, -12.88, 10.33], [4.46, -11.16, 11.49], [-2.98, -6.87, 13.7], [4.47, -11.18, 15.85], [8.9, -5.16, 17.02], [-3.04, -6.87, 18.15], [5.95, -3.44, 6.93], [7.44, -4.3, 9.16], [5.95, -5.15, 10.33], [5.95, -3.44, 11.49], [2.98, -12.02, 13.7], [5.94, -3.44, 15.87], [5.98, -5.15, 17.01], [3.01, -11.95, 18.2], [0.0, -8.59, 6.93], [1.49, -9.45, 9.16], [-0.0, -10.31, 10.33], [-0.0, -8.59, 11.49], [1.49, -9.45, 13.7], [-0.02, -8.6, 15.93], [4.45, -2.6, 17.09], [1.54, -9.52, 18.14], [-2.14, -3.72, 31.47], [-0.23, -0.42, 31.11], [-3.42, -5.93, 30.3], [0.3, -2.93, 30.4], [-0.98, -5.14, 29.73], [-2.78, -8.27, 29.27], [-1.04, -1.81, 28.49], [-2.85, -4.95, 27.99], [-4.13, -7.17, 27.24], [-0.41, -4.16, 27.29], [0.87, -1.94, 26.59], [-1.79, -6.56, 26.12], [6.87, -8.71, 25.34], [8.67, -5.59, 24.85], [5.49, -11.09, 24.14], [0.28, -2.94, 24.19], [-1.01, -5.13, 23.48], [-2.8, -8.3, 23.05], [7.8, -7.05, 22.13], [6.04, -10.09, 21.74], [-4.15, -7.31, 21.05], [-0.39, -4.16, 21.0], [1.12, -2.0, 20.34], [-1.74, -6.4, 20.18], [0.84, -5.44, 31.47], [2.74, -2.13, 31.11], [-0.44, -7.65, 30.3], [3.27, -4.65, 30.4], [2.0, -6.86, 29.73], [0.19, -9.99, 29.27], [1.93, -3.53, 28.49], [0.13, -6.67, 27.99], [-1.16, -8.89, 27.24], [2.56, -5.88, 27.29], [3.84, -3.66, 26.59], [1.18, -8.28, 26.12], [0.92, -5.27, 25.34], [2.73, -2.16, 24.86], [-0.44, -7.64, 24.15], [3.27, -4.67, 24.19], [2.02, -6.88, 23.48], [0.17, -10.02, 23.04], [1.86, -3.66, 22.24], [0.18, -6.57, 21.79], [-1.1, -8.78, 21.14], [2.54, -5.87, 21.0], [3.61, -3.47, 20.32], [1.28, -8.18, 20.19], [3.81, -7.16, 31.47], [5.72, -3.85, 31.11], [2.53, -9.37, 30.3], [6.25, -6.36, 30.4], [4.98, -8.58, 29.73], [3.17, -11.71, 29.27], [4.91, -5.25, 28.49], [3.1, -8.39, 27.99], [1.82, -10.6, 27.24], [5.54, -7.59, 27.29], [6.82, -5.38, 26.59], [4.16, -10.0, 26.12], [3.9, -6.99, 25.34], [5.7, -3.88, 24.85], [2.53, -9.39, 24.13], [6.23, -6.39, 24.17], [4.96, -8.59, 23.47], [3.13, -11.76, 23.0], [4.88, -5.36, 22.11], [3.12, -8.41, 21.74], [1.69, -10.71, 21.03], [5.46, -7.75, 20.88], [6.78, -5.54, 20.22], [4.03, -10.21, 20.13]], "relaxed_positions_A": [[-1.49, -6.01, 6.93], [-0.0, -6.87, 9.16], [-1.49, -7.73, 10.33], [-1.49, -6.01, 11.49], [0.0, -6.87, 13.7], [-1.46, -6.02, 15.96], [-1.5, -7.75, 17.13], [0.02, -6.9, 18.33], [5.95, -8.59, 6.93], [-1.49, -4.3, 9.16], [5.95, -10.31, 10.33], [5.95, -8.59, 11.49], [-1.49, -4.29, 13.7], [5.98, -8.59, 15.89], [-2.96, -5.17, 17.07], [-1.51, -4.31, 18.39], [2.98, -8.59, 6.93], [4.46, -9.45, 9.16], [2.97, -10.31, 10.33], [2.97, -8.59, 11.49], [4.46, -9.45, 13.7], [2.95, -8.55, 15.89], [2.99, -10.29, 17.0], [4.5, -9.36, 18.01], [1.49, -6.01, 6.93], [2.97, -6.87, 9.16], [1.49, -7.73, 10.33], [1.49, -6.01, 11.49], [2.98, -6.87, 13.7], [1.48, -6.0, 15.98], [1.48, -7.73, 17.08], [2.98, -6.88, 18.36], [0.0, -3.44, 6.93], [1.49, -4.3, 9.16], [-0.0, -5.15, 10.33], [-0.0, -3.44, 11.49], [1.49, -4.29, 13.7], [-0.0, -3.46, 15.99], [-0.0, -5.16, 17.21], [1.48, -4.29, 18.45], [7.44, -6.01, 6.93], [-0.0, -1.72, 9.16], [7.44, -7.73, 10.33], [7.44, -6.01, 11.49], [0.0, -1.72, 13.7], [7.44, -6.02, 15.92], [7.42, -7.75, 17.12], [-0.07, -1.7, 18.26], [4.46, -6.01, 6.93], [5.95, -6.87, 9.16], [4.46, -7.73, 10.33], [4.46, -6.01, 11.49], [5.95, -6.87, 13.7], [4.44, -5.99, 15.92], [4.46, -7.67, 17.0], [5.92, -6.89, 18.22], [2.98, -3.44, 6.93], [4.46, -4.3, 9.16], [2.97, -5.15, 10.33], [2.97, -3.44, 11.49], [4.46, -4.29, 13.7], [2.95, -3.46, 15.96], [2.95, -5.16, 17.17], [4.52, -4.36, 18.25], [1.49, -0.86, 6.93], [2.97, -1.72, 9.16], [1.49, -2.58, 10.33], [1.49, -0.86, 11.49], [-1.49, -9.45, 13.7], [1.49, -0.87, 15.93], [1.46, -2.6, 17.13], [2.94, -1.76, 18.26], [4.46, -11.17, 6.93], [-2.98, -6.87, 9.16], [4.46, -12.88, 10.33], [4.46, -11.16, 11.49], [-2.98, -6.87, 13.7], [4.46, -11.18, 15.88], [8.9, -5.16, 17.07], [-3.04, -6.89, 18.21], [5.95, -3.44, 6.93], [7.44, -4.3, 9.16], [5.95, -5.15, 10.33], [5.95, -3.44, 11.49], [2.98, -12.02, 13.7], [5.94, -3.43, 15.9], [5.98, -5.15, 17.04], [3.0, -11.96, 18.24], [0.0, -8.59, 6.93], [1.49, -9.45, 9.16], [-0.0, -10.31, 10.33], [-0.0, -8.59, 11.49], [1.49, -9.45, 13.7], [-0.02, -8.6, 15.94], [4.44, -2.61, 17.11], [1.51, -9.51, 18.19], [-2.11, -3.72, 31.55], [-0.21, -0.41, 31.19], [-3.39, -5.93, 30.38], [0.33, -2.93, 30.47], [-0.95, -5.14, 29.81], [-2.76, -8.27, 29.35], [-1.01, -1.81, 28.57], [-2.82, -4.95, 28.07], [-4.1, -7.17, 27.32], [-0.39, -4.16, 27.37], [0.89, -1.94, 26.67], [-1.76, -6.56, 26.2], [6.9, -8.7, 25.42], [8.68, -5.61, 24.93], [5.51, -11.11, 24.2], [0.31, -2.94, 24.24], [-0.98, -5.13, 23.56], [-2.78, -8.34, 23.12], [7.88, -6.99, 22.19], [6.07, -10.08, 21.82], [-4.14, -7.31, 21.13], [-0.36, -4.14, 21.01], [1.19, -1.93, 20.34], [-1.72, -6.41, 20.24], [0.86, -5.44, 31.55], [2.77, -2.13, 31.19], [-0.42, -7.65, 30.38], [3.3, -4.64, 30.47], [2.03, -6.86, 29.81], [0.22, -9.98, 29.35], [1.96, -3.53, 28.57], [0.15, -6.67, 28.07], [-1.13, -8.88, 27.32], [2.59, -5.87, 27.37], [3.87, -3.66, 26.67], [1.21, -8.28, 26.2], [0.95, -5.27, 25.42], [2.75, -2.16, 24.94], [-0.41, -7.65, 24.22], [3.3, -4.67, 24.24], [2.05, -6.88, 23.55], [0.17, -10.05, 23.11], [1.92, -3.58, 22.28], [0.22, -6.54, 21.86], [-1.06, -8.78, 21.22], [2.56, -5.85, 20.99], [3.65, -3.42, 20.33], [1.3, -8.19, 20.25], [3.84, -7.15, 31.55], [5.74, -3.85, 31.19], [2.56, -9.37, 30.38], [6.28, -6.36, 30.47], [5.0, -8.58, 29.81], [3.2, -11.7, 29.35], [4.94, -5.25, 28.57], [3.13, -8.38, 28.07], [1.85, -10.6, 27.32], [5.56, -7.59, 27.37], [6.84, -5.38, 26.67], [4.19, -10.0, 26.2], [3.92, -6.99, 25.42], [5.72, -3.9, 24.92], [2.54, -9.41, 24.19], [6.26, -6.38, 24.23], [4.98, -8.59, 23.57], [3.13, -11.8, 23.06], [4.93, -5.29, 22.16], [3.16, -8.4, 21.8], [1.73, -10.74, 21.05], [5.5, -7.73, 20.88], [6.81, -5.55, 20.27], [4.07, -10.23, 20.17]], "largest_force_eV_per_A": 0.038}, "run_times": ["structure search with the learned potential PET-MAD and D3 (168 atoms): 198 s on 16 vCPUs (Intel Xeon).", "r²SCAN+rVV10 relaxation of a slab in our DFT code, 3 runs (72 to 168 atoms): 110 to 376 s each on 16 vCPUs (AMD EPYC).", "r²SCAN+rVV10 single point of a slab in our DFT code (168 atoms): 242 s on 60 vCPUs (Intel Xeon).", "r²SCAN+rVV10 single point of a slab in our DFT code, 2 runs (72 to 96 atoms): 122 to 133 s each on 16 vCPUs (AMD EPYC)."]}